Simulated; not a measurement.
{"formula": "Sr4AsSe2Cl", "space_group": "I4/mmm", "property": "Bader charges", "method": {"name": "r²SCAN+rVV10, with Bader's analysis of the density", "program": "our DFT code", "known_error": "In our tests on over 100 crystals, our DFT code's and VASP's mean charges of an element differed by 0.01 e in the median, and by about 0.3 e at most, in perchlorates, where our DFT code's match a calculation with all the electrons."}, "notes": ["A Bader charge is not an oxidation state: in a salt it's usually smaller, and in an alloy it also counts how the atoms share the space.", "Our own script averages the atoms' charges, and gives any maximum of the density on a bond between two like atoms of a non-metal or metalloid to those atoms.", "The remaining notes are on the crystal's structure and ground state.", "The gap in r²SCAN+rVV10 is typically 20 to 30% too narrow, by our tests."], "values": {"mean_charges_e": {"Sr": 1.48, "As": -2.01, "Se": -1.52, "Cl": -0.9}, "mean_basin_volumes_Å3": {"Sr": 19.9, "As": 45.4, "Se": 41.8, "Cl": 33.8}}, "structure": {"cell": {"a": 6.209, "c": 12.579}, "sites": [["Sr", "4c", 0, 0.5, 0], ["Sr", "4e", 0, 0, 0.2388], ["As", "2a", 0, 0, 0], ["Se", "4d", 0, 0.5, 0.25], ["Cl", "2b", 0, 0, 0.5]], "relaxed_in": "r²SCAN+rVV10", "starting_structure": "a calculated one from the Alexandria database"}, "ground_state": {"method": "r²SCAN+rVV10", "program": "our DFT code", "energy_above_hull_meV_per_atom": 3, "magnetic_order": "none"}, "run_times": {"this_property": ["Our DFT code, r²SCAN+rVV10 single point with Bader charges (8 atoms, 147 k-points): 27 s on 4 vCPUs (Intel Xeon)."]}}